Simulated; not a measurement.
{"formula": "MnThBr6", "space_group": "P-31m", "property": "magnetic ordering temperature, exchange couplings and magnons", "method": {"name": "r²SCAN+U+rVV10 (U = 1.7 eV on Mn) fit to collinear orders' energies, with a classical Monte Carlo", "program": "The DFT code and UppASD 6.0.2", "known_error": "On oxides and fluorides with a U it was mostly too low, and came within a quarter of the measured ordering temperature for 7 of 9 in our first test but only 1 of 11 in a second, where it gave 0.1 to 2 times the measured one, and it was far too high for a ferromagnetic iodide."}, "notes": ["These values belong to the calculated collinear order, which may well not be the real one, and another order would have others.", "The couplings are from the energies of collinear orders, with the relaxed crystal held. 10 runs were made, in cells of up to 32 atoms. The k-meshes have 12 to 24 points.", "The Curie–Weiss temperature is much rougher than an ordering temperature, and can have the wrong sign where couplings compete.", "With the same couplings, quantum spins S would have mean-field and Curie–Weiss temperatures (S + 1)/S times as large as these classical ones.", "With a U the couplings and magnons may still be too strong. Classical spins order too low, which can hide that in the temperature.", "The values leave out spin–orbit coupling.", "The remaining notes are on the crystal's structure and ground state.", "In our tests on five chlorides and bromides, the gap in r²SCAN with a U was up to 1.5 eV too narrow.", "r²SCAN+U+rVV10 can choose the wrong magnetic order, or give one to a crystal that really has none."], "caution": "Some of these results are doubtful; see the notes after them.", "values": {"neel_temperature_K": null}, "structure": {"cell": {"a": 6.706, "c": 6.976}, "sites": [["Mn", "1a", 0, 0, 0], ["Th", "1b", 0, 0, 0.5], ["Br", "6k", 0.3228, 0, 0.2347]], "relaxed_in": "r²SCAN+U+rVV10 (U = 1.7 eV on Mn)", "starting_structure": "a calculated one from the Alexandria database"}, "ground_state": {"method": "r²SCAN+U+rVV10", "program": "dft", "energy_above_hull_meV_per_atom": 91, "magnetic_order": "antiferromagnetic"}, "notes_on_the_results": {"notes": ["The fit is too poor for any of the figures below to be given as a value. Such a misfit comes from couplings of more than two spins, from orbitals that are filled differently in different orders, or from longer couplings than could be fitted.", "They are fitted to E = −Σ J e·e over pairs of unit vectors, so a positive J favours parallel spins. There are 2 couplings, out to 7.0 Å, which take in those of longer bonds. The fit misses the energies by 0.08 meV per spin, where those energies span 0.89 meV per spin. The spins are Mn 5.0 μB, by the orders' net moments.", "The chief couplings in meV, each with the first atom's number of such neighbours and how their spins lie: Mn–Mn −0.08 (6 at 6.71 Å, 67% opposed), −0.29 (2 at 6.98 Å, opposed).", "All of one atom's couplings add up to: Mn +0.74 meV. In such a sum each counts as positive where it favours this order. In the model, parallel spins lie 0.90 meV per spin above this order, with the structure held.", "Cooled in UppASD, the model ends in a spiral or canted state, 0.04 meV per spin below this order. That gain is 9.6% of the cooled state's energy. In that state the Mn–Mn pairs at 6.71 Å that are parallel in this order have a mean cosine of −0.50, and the Mn–Mn pairs at 6.71 Å that are opposed in this order have a mean cosine of −0.50. The gain is under twice what the fit misses its own energies by, so it doesn't show which state is really lower.", "In a classical Monte Carlo (UppASD) the cooled state orders at 1.6 K, against 3.2 K in mean field. That state isn't the collinear order that was calculated. The Curie–Weiss temperature is −4.1 K for these classical spins.", "The remaining notes are on the crystal's structure and ground state.", "The crystal's relaxation began in space group C2/m with 8 atoms in the primitive cell, and ended within 0.03 Å of the higher symmetry of space group P-31m."]}, "run_times": {"this_property": ["r²SCAN+U+rVV10 single point, 6 runs (spin-polarised): from 9 s (16 atoms, 24 k-points) to 49 s (32 atoms, 12 k-points) on 16 vCPUs, summing to 1.9 min.", "r²SCAN+U+rVV10 single point, 4 runs (16 atoms, 16 k-points, spin-polarised): 29 to 42 s each on 4 vCPUs (Intel Xeon), summing to 2.3 min.", "UppASD, classical Heisenberg Monte Carlo temperature scan with the model's ground state (2 spins and 8 couplings per cell, supercells of some thousands of spins): 15 s on 16 vCPUs (Intel Xeon).", "Together these used 44 vCPU-minutes."]}}